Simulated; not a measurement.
{"formula": "Cu2Ag3Au4", "space_group": "C2/m", "property": "optical response and colour of a metal", "method": {"name": "r²SCAN", "program": "dft", "known_error": "In our tests on 21 metals, its reflectance near 633 nm missed the measured one by 4 percentage points in the median, but by 19 to 28 in copper, TiN and AuAl₂, and in an earlier test by 38 in VN."}, "notes": ["The spectrum is that of independent particles, without local fields or spin–orbit coupling. The free electrons' damping isn't calculated, but taken as 0.1 eV. The transitions between bands are smeared by 0.1 eV, and their lifetimes, which would smooth peaks and dips, are left out.", "A reflectance is a flat surface's at normal incidence, and the colour is that of its mirror reflection in daylight. They and ε are means over polarisations. The film is free-standing and has that mean ε, and the sunlight is AM1.5G. The sphere is far smaller than the wavelength, and a value for a range is a mean over photon energy.", "r²SCAN puts the filled d bands of Cu, Ag and Au too high, so any transitions from them begin too low, in a true metal by some tenths of an eV.", "The lowest plasmon is taken as the first energy at which ε₁ rises through zero with an ε₂ under 2, or under 5 if that zero is sharp."], "values": {"unscreened_plasma_energy_of_free_electrons_eV": 7.9, "least_unscreened_plasma_energy_over_polarisations_eV": 7.38, "polarisation_of_plasmon_and_onset": "none, as they are those of the mean ε", "lowest_plasmon_eV": null, "interband_onset_eV": null, "reflectance_percent": {"450 nm": 51, "550 nm": 68, "633 nm": 85, "650 nm": 88}, "permittivity_at_633_nm": {"ε1": -12, "ε2": 3.8}, "interband_ε2": {"0.5 eV": 63, "0.75 eV": 26, "1 eV": 9.5, "1.25 eV": 4.7, "1.5 eV": 2.9, "2 eV": 3.4, "3 eV": 5.8, "5 eV": 4.5}, "plasmonic_quality_−ε1/ε2_at_633_nm": 3.1, "colour_CIELAB": {"L*": 87, "a*": 4, "b*": 16, "C*": 17}, "sunlight_absorbed_by_an_opaque_piece_percent": 19, "daylight_through_a_10_nm_film_percent": 50, "width_of_hyperbolic_range_eV": 0.0, "absorption_of_a_small_sphere_in_water_um2_per_um3": {"400 to 700 nm": 34, "700 to 1350 nm": 0.93}, "mean_interband_ε2_from_800_to_2500_nm": 16}, "structure": {"cell": {"a": 8.939, "b": 3.95, "c": 8.605, "beta": 106.46}, "sites": [["Cu", "4i", 0.3323, 0, 0.7791], ["Ag", "2a", 0, 0, 0], ["Ag", "4i", 0.3327, 0, 0.4449], ["Au", "4i", 0.0041, 0, 0.3269], ["Au", "4i", 0.3293, 0, 0.1131]], "relaxed_in": "r²SCAN", "starting_structure": "a calculated one from the Alexandria database"}, "ground_state": {"method": "r²SCAN", "program": "dft", "energy_above_hull_meV_per_atom": 51, "magnetic_order": "none"}, "notes_on_the_results": {"notes": ["The free electrons' plasma energy is 7.90 eV (8.2 along b, 8.1 at 38° from a and 7.4 at 22° from c). The mean ε₁ first rises through zero at 6.37 eV, but with an ε₂ of 3.4 that is too damped to count as a plasmon. With such a loss a zero counts only if its width is under a fifth of its energy, and this one's width is more than that energy. The mean ε has no plasmon up to 22 eV.", "Up to 8 eV, the mean ε₂ of the transitions between bands has a local peak of 6.8 at 3.6 eV. It is already over 1 at 0.3 eV, the lowest energy that is looked at, so no onset is given.", "The absorption of a small sphere of it in water has no strong, clear peak between 0.5 and 5 eV, but rises to 89 μm² per μm³ by 5 eV. The sphere's plasmon needs ε₁ near −3.5 and a small ε₂.", "From 6.20 eV to 6.60 eV, ε₁ is negative for one polarisation and positive for another. But to count as hyperbolic it has to be larger in size than ε₂ in both, and no such range is 0.05 eV wide. Within that stretch it comes nearest at 6.34 eV, where ε is −0.12 + 3.4i nearly perpendicular to the ab plane and 0.13 + 3.5i at 3° from a."]}, "run_times": {"this_property": ["r²SCAN single point with independent-particle optics (9 atoms, 480 k-points, 240-point k-mesh for the optics, 132 bands, k·p interpolation between the k-points): 90 s on 16 vCPUs (Intel Xeon)."]}}